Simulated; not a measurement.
{"formula": "Ba2Co(PO4)2", "space_group": "P2_1/c", "property": "altermagnetism and spin splitting", "method": {"name": "r²SCAN+U (U = 2.3 eV on Co)", "program": "dft", "known_error": "Its classing of a given order agreed with a second analysis for all 137 antiferromagnets in our tests, so it is as sure as the calculated order and structure."}, "notes": ["The remaining notes are on the crystal's structure and ground state.", "In our tests on oxides, the gap in r²SCAN with a U missed measured ones by 0.5 eV on average, and was about as often too wide as too narrow.", "r²SCAN+U can choose the wrong magnetic order, or give one to a crystal that really has none."], "values": {"is_altermagnet": false, "largest_spin_moment_within_a_sphere_μB": 2.62, "best_other_order_less_best_altermagnet_meV_per_magnetic_atom": -0.9}, "structure": {"cell": {"a": 5.304, "b": 8.902, "c": 16.972, "beta": 107.28}, "sites": [["Ba", "4e", 0.0254, 0.1559, 0.2697], ["Ba", "4e", 0.1877, 0.7024, 0.9808], ["Co", "4e", 0.4062, 0.0139, 0.1354], ["P", "4e", 0.1861, 0.0918, 0.9229], ["P", "4e", 0.4187, 0.1106, 0.666], ["O", "4e", 0.1028, 0.6373, 0.6242], ["O", "4e", 0.2229, 0.0963, 0.0151], ["O", "4e", 0.2405, 0.5643, 0.391], ["O", "4e", 0.2452, 0.0307, 0.5879], ["O", "4e", 0.2896, 0.6133, 0.8332], ["O", "4e", 0.3122, 0.2275, 0.1688], ["O", "4e", 0.375, 0.202, 0.8987], ["O", "4e", 0.3913, 0.0266, 0.743]], "relaxed_in": "r²SCAN+U (U = 2.3 eV on Co)", "starting_structure": "a measured one from the Crystallography Open Database"}, "ground_state": {"method": "r²SCAN+U", "program": "dft", "energy_above_hull_meV_per_atom": 11, "magnetic_order": "antiferromagnetic"}, "notes_on_the_results": {"notes": ["In the calculated order, spins are parallel out to 4.99 Å, and opposed in all of the Co–Co pairs at 5.30 Å and in all at 5.80 Å. The real crystal's pattern can be another.", "It isn't an altermagnet, since a translation takes one spin's atoms to the other's, which makes the two spins' bands the same at every k-point. Of the orders that were searched, the best altermagnet lies 0.9 meV per Co higher. That compares the best order of each sort on the structure and k-points of the search's rougher runs, and so leaves out what each gains by relaxing."]}}